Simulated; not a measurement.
{"material": "amorphous SiO₂/largely crystalline HfO₂ with an oxide layer of 50% Ce and 50% Dy", "family": "dipole layers between amorphous silica and largely crystalline hafnia", "design": {"dopant": "Ce", "codopant": "Dy", "share": 50}, "added_cations_1e14_per_cm2": {"Ce": 3.63, "Dy": 3.63}, "method": "Learned potentials made this structure. NEP89 quenched the two films, and PET-MAD relaxed them, and then, with every mass set to 25 u, melted the middle of the stack at 5000 K, held it at 3200 K for 4.5 ps, cooled it to 1400 K in 9 ps and then to 100 K, and relaxed it. r²SCAN in our DFT code at 500 eV (PAW, Γ point, dipole correction) then relaxed it for up to 12 steps, towards 0.12 eV/Å. Atoms tagged 0 stayed where the potentials put them, and those tagged 2 moved as one body. The undoped stacks' and crystalline oxides' values were calculated beforehand in our DFT code, with the same PAW files. A threshold shift is the vacuum step of a blank, which is the same stack with a layer of HfO₂, less this stack's. The learned potential is poor for open 4f shells, so it melted Y in place of Dy, and only the DFT relaxation tells the two apart. There Dy is trivalent, with its 4f electrons held in the core, so their levels are left out of the gap.", "check_against_measurements": "This method missed its check: for six elements, differences between mean shifts were 0.32 V off, where 0.25 was allowed and predicting no change gives 0.44. That supports a large change's direction, and not its size. The other quantities are unchecked. No measured shift was compared for Ce. Measured with Dy alone, in other stacks: about −0.25 V from a 1 nm cap, of which an unknown share reached the interface (Van Elshocht et al., Journal of Vacuum Science and Technology B 27, 209, 2009).", "limits": "There is no silicon channel, gate metal or fixed charge, and the layer was put at the interface by hand. The potentials have no explicit long-range electrostatics. PET-MAD's energies favour large dipoles more than r²SCAN's do, so it probably exaggerates differences between layers. The slab's free faces can set its gap. The melt's height is fixed by an assumed volume for each oxide, which the added thickness mostly repeats.", "note": "This is one small glass. Its step scatters from glass to glass by 0.6 to 1.2 V, depending on the layer, so only the mean of many is a prediction. A state's shares are as our DFT code divides it among the atoms, and another division would give other shares.", "caution": "Some of these results are doubtful; see the notes after them.", "zero_of_the_shifts": "The blank only adds HfO₂ to HfO₂, which should shift nothing, yet its vacuum step lies 0.26 ± 0.05 V from that of the stack with no layer, for an unknown cause. So the zero of these shifts is unsure by about that much, and those from the blank were mostly more negative than the measured ones.", "threshold_shift_of_all_cells_V": {"mean": -0.493, "standard_error": 0.064, "cells": 121, "mean_from_the_stack_with_no_layer": -0.224}, "r2SCAN": {"vacuum_step_hafnia_less_silica_eV": -1.851, "slab_gap_eV": 1.181, "highest_filled_state_shares": {"Si": 0.0, "O": 0.74, "Hf": 0.01, "Dy": 0.02, "Ce": 0.23}, "lowest_empty_state_shares": {"Si": 0.0, "O": 0.04, "Hf": 0.0, "Dy": 0.0, "Ce": 0.95}, "threshold_shift_V": 0.157, "largest_force_left_eV_per_angstrom": 0.101, "dopants": {"Ce": {"effective_coordination_number": 4.94, "oxygen_bond_angstrom": 2.226, "share_of_its_oxygens_on_Si": 0.53, "share_of_its_oxygens_on_Hf": 0.37}, "Dy": {"effective_coordination_number": 5.51, "oxygen_bond_angstrom": 2.271, "share_of_its_oxygens_on_Si": 0.48, "share_of_its_oxygens_on_Hf": 0.39}}, "Si_O_Si_bridges": 40, "oxygens_on_one_Si": 16, "O_O_bonds": 0}, "structure_from_the_learned_potentials": {"cell_angstrom": [10.5, 10.5, 29.0], "elements": "Si O O O O O Si O O O O O Si Si O Si O O O Si O O O Si O Si Si Si O O Si Si O Si Si Si O O O Si Si O Si O O Si O O O O O Si O Si O O O O Si O Si O Si O O O O O O O O O O O O O O O Hf Hf O O O O O Hf Hf Hf Hf O O O O O O O Hf O Hf Hf O Hf O Hf Hf O O O O O Hf O O O O O O Hf O O O Hf O O Hf Hf O Hf O O Hf O Hf Hf O Hf O O O O O O Hf Hf Dy O Ce O O O O O O O Dy O Dy Ce O Ce O O O O Ce Dy", "tags": "1101111100111111100001001000011101100010000010000010101010100010111001111112221212212121112122112122222122211121121221121211111222122122111222111111111111111111111111", "positions_angstrom": [[0.618, 1.867, 11.455], [2.227, 5.521, 10.242], [5.498, 1.942, 7.637], [5.826, 6.704, 11.02], [10.274, 1.741, 10.087], [3.636, 7.726, 9.876], [2.511, 6.764, 9.26], [1.387, 5.402, 12.746], [8.62, 5.064, 6.537], [3.021, 6.167, 7.844], [1.73, 0.802, 11.87], [7.891, 3.731, 10.873], [5.119, 8.056, 10.442], [9.128, 2.257, 14.047], [3.863, 5.992, 12.464], [9.061, 9.762, 15.14], [8.364, 6.128, 11.93], [2.45, 4.68, 5.634], [6.457, 4.384, 7.866], [3.416, 8.642, 6.098], [3.221, 0.674, 7.277], [8.212, 5.787, 9.143], [1.993, 8.897, 6.894], [6.089, 3.212, 6.815], [3.423, 8.919, 16.932], [8.752, 9.887, 7.159], [2.376, 6.126, 6.329], [6.188, 8.374, 7.649], [5.011, 3.895, 5.811], [5.971, 1.892, 11.781], [2.864, 5.218, 13.479], [6.901, 3.141, 12.04], [9.232, 0.253, 5.86], [8.594, 5.189, 10.61], [1.16, 4.844, 11.228], [0.744, 7.982, 7.421], [3.233, 3.182, 7.63], [9.786, 8.64, 7.332], [1.122, 7.575, 8.96], [7.53, 5.58, 7.653], [8.826, 3.444, 6.438], [0.48, 1.343, 7.477], [0.002, 1.269, 5.918], [3.533, 9.895, 5.068], [3.04, 6.029, 14.881], [3.462, 3.5, 6.03], [7.404, 2.807, 5.967], [4.726, 8.61, 7.032], [8.807, 0.345, 8.479], [3.287, 2.171, 5.124], [6.074, 6.613, 13.745], [3.953, 1.818, 8.179], [3.713, 3.518, 18.12], [2.821, 0.724, 5.671], [1.516, 3.244, 11.298], [9.991, 2.781, 5.511], [0.189, 9.495, 15.136], [9.069, 2.975, 7.98], [5.47, 5.92, 12.391], [6.768, 6.92, 7.231], [9.789, 1.638, 8.538], [0.836, 6.633, 6.491], [4.934, 9.565, 16.655], [7.237, 9.408, 6.985], [5.013, 9.112, 11.659], [3.781, 1.625, 9.719], [2.259, 1.671, 15.849], [3.229, 7.18, 5.417], [1.272, 0.677, 5.157], [10.203, 4.961, 10.608], [7.817, 2.898, 13.386], [6.074, 8.574, 9.244], [3.677, 5.354, 20.213], [8.955, 5.349, 20.285], [8.929, 2.081, 20.155], [10.056, 5.407, 23.883], [1.999, 5.413, 23.922], [7.567, 3.665, 22.114], [2.367, 1.93, 18.743], [0.851, 0.157, 23.503], [4.108, 6.375, 17.929], [10.093, 3.657, 21.926], [2.0, 8.906, 23.922], [5.494, 8.397, 15.634], [4.8, 5.419, 23.864], [10.213, 0.215, 19.821], [3.431, 8.912, 22.388], [10.353, 3.688, 19.835], [2.384, 5.317, 18.41], [3.737, 8.781, 20.156], [4.802, 1.918, 23.866], [0.985, 5.474, 19.925], [10.093, 7.159, 21.926], [4.842, 7.164, 21.905], [6.012, 9.876, 17.854], [8.76, 0.14, 18.4], [8.684, 5.415, 22.41], [6.252, 5.43, 20.113], [8.683, 1.915, 22.41], [0.851, 7.16, 23.504], [7.569, 7.167, 22.114], [6.092, 0.167, 23.498], [4.801, 8.916, 23.862], [2.382, 9.216, 18.692], [0.852, 3.658, 23.505], [2.313, 0.159, 22.104], [4.841, 3.662, 21.909], [3.645, 2.108, 20.322], [1.222, 3.54, 18.326], [9.161, 3.976, 18.032], [6.093, 3.666, 23.497], [6.494, 3.883, 18.188], [10.208, 6.501, 14.889], [7.241, 5.416, 23.927], [6.138, 1.76, 19.666], [2.315, 3.662, 22.107], [10.056, 8.915, 23.882], [7.831, 8.78, 18.388], [6.544, 7.057, 18.092], [2.003, 1.908, 23.922], [7.918, 5.655, 16.104], [6.093, 7.166, 23.494], [10.208, 1.867, 12.858], [6.314, 8.776, 20.0], [5.096, 7.024, 19.703], [7.725, 5.457, 18.643], [0.943, 9.026, 20.16], [3.432, 1.911, 22.39], [7.244, 1.918, 23.932], [7.565, 0.168, 22.116], [5.055, 3.653, 19.717], [7.241, 8.918, 23.928], [3.431, 5.414, 22.39], [5.213, 10.486, 19.823], [2.312, 7.162, 22.103], [8.683, 8.917, 22.408], [8.964, 8.865, 20.216], [9.139, 7.085, 18.317], [1.53, 7.421, 18.254], [4.84, 0.165, 21.909], [10.061, 1.908, 23.878], [10.091, 0.155, 21.923], [10.462, 7.252, 19.836], [9.831, 4.918, 16.205], [5.534, 6.159, 16.12], [2.74, 8.936, 14.221], [8.332, 6.928, 13.917], [3.201, 3.638, 13.554], [3.803, 0.89, 13.533], [8.398, 9.05, 13.811], [4.989, 0.386, 15.725], [8.849, 0.912, 14.953], [8.354, 9.034, 16.384], [1.198, 5.495, 16.708], [7.753, 2.063, 18.271], [0.937, 1.904, 20.205], [1.661, 0.374, 14.111], [4.844, 9.541, 13.706], [5.852, 4.364, 12.33], [1.655, 7.554, 15.647], [9.799, 3.344, 15.038], [5.295, 4.054, 15.531], [3.725, 0.351, 18.515], [1.134, 0.265, 18.284], [4.043, 2.562, 15.522], [3.785, 2.164, 11.739]]}, "structure_after_r2SCAN": {"cell_angstrom": [10.5, 10.5, 29.0], "elements": "Si O O O O O Si O O O O O Si Si O Si O O O Si O O O Si O Si Si Si O O Si Si O Si Si Si O O O Si Si O Si O O Si O O O O O Si O Si O O O O Si O Si O Si O O O O O O O O O O O O O O O Hf Hf O O O O O Hf Hf Hf Hf O O O O O O O Hf O Hf Hf O Hf O Hf Hf O O O O O Hf O O O O O O Hf O O O Hf O O Hf Hf O Hf O O Hf O Hf Hf O Hf O O O O O O Hf Hf Dy O Ce O O O O O O O Dy O Dy Ce O Ce O O O O Ce Dy", "tags": "1101111100111111100001001000011101100010000010000010101010100010111001111112221212212121112122112122222122211121121221121211111222122122111222111111111111111111111111", "positions_angstrom": [[0.642, 1.918, 11.424], [2.136, 5.533, 10.192], [5.498, 1.942, 7.637], [5.757, 6.498, 10.817], [10.288, 1.76, 10.077], [3.606, 7.731, 9.859], [2.479, 6.774, 9.238], [1.326, 5.551, 12.712], [8.62, 5.064, 6.537], [3.021, 6.167, 7.844], [1.803, 0.922, 11.85], [7.82, 3.656, 10.794], [5.124, 7.93, 10.367], [9.118, 2.343, 13.952], [3.812, 5.789, 12.259], [9.08, 9.886, 14.915], [8.207, 6.055, 11.916], [2.45, 4.68, 5.634], [6.457, 4.384, 7.866], [3.416, 8.642, 6.098], [3.221, 0.674, 7.277], [8.193, 5.782, 9.143], [1.993, 8.897, 6.894], [6.089, 3.212, 6.815], [3.441, 8.977, 16.611], [8.752, 9.887, 7.159], [2.376, 6.126, 6.329], [6.188, 8.374, 7.649], [5.011, 3.895, 5.811], [5.943, 1.701, 11.784], [2.802, 5.292, 13.417], [6.856, 2.996, 11.939], [9.232, 0.253, 5.86], [8.505, 5.146, 10.602], [1.083, 4.917, 11.22], [0.744, 7.982, 7.421], [3.233, 3.182, 7.63], [9.786, 8.64, 7.332], [1.1, 7.596, 8.963], [7.53, 5.58, 7.653], [8.826, 3.444, 6.438], [0.48, 1.343, 7.477], [0.002, 1.269, 5.918], [3.533, 9.895, 5.068], [3.142, 6.27, 14.676], [3.462, 3.5, 6.03], [7.404, 2.807, 5.967], [4.726, 8.61, 7.032], [8.807, 0.345, 8.479], [3.287, 2.171, 5.124], [6.012, 6.498, 13.528], [3.953, 1.818, 8.179], [3.688, 3.629, 17.725], [2.821, 0.724, 5.671], [1.482, 3.333, 11.31], [9.991, 2.781, 5.511], [0.209, 9.658, 14.963], [9.069, 2.975, 7.98], [5.423, 5.76, 12.216], [6.768, 6.92, 7.231], [9.789, 1.638, 8.538], [0.836, 6.633, 6.491], [4.932, 9.647, 16.324], [7.237, 9.408, 6.985], [5.121, 8.924, 11.631], [3.795, 1.681, 9.733], [2.318, 1.78, 15.984], [3.229, 7.18, 5.417], [1.272, 0.677, 5.157], [10.113, 4.956, 10.652], [7.755, 2.856, 13.296], [6.092, 8.541, 9.24], [3.609, 5.419, 19.852], [8.888, 5.409, 19.931], [8.87, 2.148, 19.786], [9.989, 5.472, 23.514], [1.932, 5.478, 23.553], [7.5, 3.73, 21.745], [2.285, 1.991, 18.239], [0.784, 0.222, 23.134], [4.033, 6.5, 17.613], [10.026, 3.722, 21.557], [1.933, 8.972, 23.554], [5.514, 8.572, 15.214], [4.733, 5.484, 23.495], [10.172, 0.277, 19.449], [3.364, 8.977, 22.019], [10.309, 3.764, 19.476], [2.332, 5.423, 18.084], [3.705, 8.838, 19.82], [4.735, 1.983, 23.497], [0.927, 5.568, 19.58], [10.026, 7.224, 21.557], [4.775, 7.229, 21.537], [5.984, 9.887, 17.541], [8.705, 0.174, 18.043], [8.617, 5.48, 22.041], [6.182, 5.484, 19.772], [8.616, 1.98, 22.041], [0.784, 7.225, 23.136], [7.502, 7.232, 21.746], [6.025, 0.232, 23.129], [4.734, 8.981, 23.493], [2.351, 9.286, 18.38], [0.785, 3.724, 23.136], [2.246, 0.224, 21.736], [4.774, 3.727, 21.541], [3.554, 2.216, 19.915], [1.182, 3.677, 17.966], [9.106, 4.067, 17.683], [6.026, 3.731, 23.128], [6.433, 3.923, 17.843], [10.128, 6.756, 14.66], [7.174, 5.482, 23.558], [6.091, 1.811, 19.293], [2.248, 3.727, 21.739], [9.989, 8.98, 23.513], [7.794, 8.81, 18.06], [6.487, 7.12, 17.756], [1.936, 1.973, 23.553], [7.865, 5.822, 15.752], [6.026, 7.232, 23.126], [10.209, 1.885, 12.81], [6.289, 8.831, 19.688], [5.048, 7.097, 19.372], [7.636, 5.501, 18.319], [0.913, 9.092, 19.835], [3.365, 1.976, 22.022], [7.176, 1.983, 23.563], [7.498, 0.233, 21.747], [4.985, 3.69, 19.371], [7.174, 8.983, 23.559], [3.364, 5.479, 22.021], [5.184, 10.538, 19.486], [2.245, 7.227, 21.734], [8.616, 8.982, 22.04], [8.923, 8.9, 19.844], [9.106, 7.098, 17.941], [1.461, 7.526, 17.877], [4.773, 0.23, 21.54], [9.994, 1.974, 23.51], [10.024, 0.22, 21.554], [10.413, 7.33, 19.483], [9.795, 5.124, 15.947], [5.4, 6.322, 15.809], [2.766, 9.219, 14.026], [8.175, 7.147, 13.804], [2.976, 3.713, 13.657], [3.78, 1.213, 13.471], [8.458, 9.278, 13.526], [5.036, 0.546, 15.51], [8.855, 1.048, 14.937], [8.325, 9.019, 16.039], [1.205, 5.632, 16.309], [7.735, 2.125, 17.922], [0.863, 1.964, 19.745], [1.686, 0.631, 14.099], [4.89, 9.932, 13.414], [5.686, 4.152, 12.138], [1.629, 7.745, 15.341], [9.783, 3.52, 14.825], [5.331, 4.25, 15.195], [3.683, 0.401, 18.199], [1.068, 0.266, 17.909], [4.124, 2.742, 15.447], [3.785, 2.444, 11.674]]}, "notes_on_the_results": {"known_limit": "Where our DFT code holds a lanthanide's 4f shell in the core, it uses pslibrary's PAW files with an added f projector. That projector was set by agreement with VASP, so a repeat in VASP isn't wholly independent. "}, "run_times": ["melt and quench of 2 cells with the learned potential PET-MAD, 64 runs (166 atoms): 2,069 to 6,482 s each on 4 vCPUs (AMD EPYC, Intel Xeon).", "r²SCAN relaxation in our DFT code, 128 runs (166 atoms): 449 to 12,205 s each on 16 vCPUs (AMD EPYC, Intel Xeon).", "HSE06 single point in our DFT code, 3 runs (166 atoms): 586 to 864 s each on 16 vCPUs (AMD EPYC, Intel Xeon)."]}